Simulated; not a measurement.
{"series": "Core levels after adsorption of Sn(NMe2)4 on monoclinic ZrO₂(-111)", "what_changes": "how the surface is ended", "about": "These values are gathered from the members' own records, and the series may have further members that aren't given here. A pair of members is compared in the methods that have both. The methods disagree on it if two put it in opposite orders, each by more than any stated margin, and it's otherwise too close to tell if one is within that margin. Signs are counted likewise. A percentage is null where the mean size is within the margin. Agreement between methods doesn't show that they're right.", "quantities": [{"quantity": "Sn 3d5/2 binding energy from the clean face's vacuum level, in eV", "methods_and_checks": ["Plane-wave PAW DFT in VASP 6.6.1, as the difference of total energies with and without a core hole, corrected on a surface for the hole's periodic images. Each functional takes the same structure, which r²SCAN+rVV10 in our DFT code relaxed, mostly from a learned potential's proposal. Each element's binding energies are tied to one measured line, so the functionals' agreement on their size shows little, and it's their changes between members that test them. The runs have a frozen core, and on our test molecules r²SCAN's 2p shifts of Al, Si, P and S were on average 6 to 7% larger than all-electron PySCF's, by up to 0.6 eV, and some metals' were off by as large a share or more. A small shift whose initial- and final-state parts nearly cancel can be off by a larger one. A member with unlike atoms of an element gives the sort that its note names. Unless the quantity names an element, that atom can be of another element from one member to the next, as the one that binds comes first. Outside metals each face has its own zero, its vacuum level, so a change of binding energy between faces includes that of their potentials, and spectra wouldn't show it as it stands. Members can differ in their site and coverage, and their own records have the known errors."], "members": [{"member": "bare monoclinic ZrO₂(-111)", "note": "3d5/2 of Sn in Sn(NMe2)4, bonded to 4 N, and to 2 O of the surface; its sort is unchecked against measurements", "r²SCAN": 490.92, "HSE06": 491.02, "PBEsol": 490.73}, {"member": "hydroxylated monoclinic ZrO₂(-111), with 4.5 bridging OH per nm²", "note": "3d5/2 of Sn in Sn(NMe2)4, bonded to 4 N, and to O of the surface; its sort is unchecked against measurements", "r²SCAN": 491.0, "HSE06": 491.12, "PBEsol": 490.78}], "agreement": {"all methods": {"on_each_member's_sign": {"agree": 2, "disagree": 0}, "on_each_pair's_order": {"agree": 0, "disagree": 0, "too_close_to_tell": 1}}, "HSE06 against r²SCAN": {"on_each_member's_sign": {"agree": 2, "disagree": 0}, "on_each_pair's_order": {"agree": 0, "disagree": 0, "too_close_to_tell": 1}, "mean_difference": 0.11, "mean_absolute_difference_as_percent_of_the_mean_size": 0.0, "mean_absolute_difference_in_changes_between_members_as_percent_of_their_mean_size": null}, "PBEsol against r²SCAN": {"on_each_member's_sign": {"agree": 2, "disagree": 0}, "on_each_pair's_order": {"agree": 0, "disagree": 0, "too_close_to_tell": 1}, "mean_difference": -0.205, "mean_absolute_difference_as_percent_of_the_mean_size": 0.0, "mean_absolute_difference_in_changes_between_members_as_percent_of_their_mean_size": null}}}, {"quantity": "shift from free Sn(NMe2)4's Sn bonded to 4 N, in eV", "methods_and_checks": ["Plane-wave PAW DFT in VASP 6.6.1, as the difference of total energies with and without a core hole, corrected on a surface for the hole's periodic images. Each functional takes the same structure, which r²SCAN+rVV10 in our DFT code relaxed, mostly from a learned potential's proposal. Each element's binding energies are tied to one measured line, so the functionals' agreement on their size shows little, and it's their changes between members that test them. The runs have a frozen core, and on our test molecules r²SCAN's 2p shifts of Al, Si, P and S were on average 6 to 7% larger than all-electron PySCF's, by up to 0.6 eV, and some metals' were off by as large a share or more. A small shift whose initial- and final-state parts nearly cancel can be off by a larger one. A member with unlike atoms of an element gives the sort that its note names. Unless the quantity names an element, that atom can be of another element from one member to the next, as the one that binds comes first. Outside metals each face has its own zero, its vacuum level, so a change of binding energy between faces includes that of their potentials, and spectra wouldn't show it as it stands. Members can differ in their site and coverage, and their own records have the known errors."], "members": [{"member": "bare monoclinic ZrO₂(-111)", "note": "3d5/2 of Sn in Sn(NMe2)4, bonded to 4 N, and to 2 O of the surface; counted from free Sn(NMe2)4's Sn bonded to 4 N; its sort is unchecked against measurements", "r²SCAN": -0.56, "HSE06": -0.56, "PBEsol": -0.6}, {"member": "hydroxylated monoclinic ZrO₂(-111), with 4.5 bridging OH per nm²", "note": "3d5/2 of Sn in Sn(NMe2)4, bonded to 4 N, and to O of the surface; counted from free Sn(NMe2)4's Sn bonded to 4 N; its sort is unchecked against measurements", "r²SCAN": -0.48, "HSE06": -0.46, "PBEsol": -0.55}], "agreement": {"all methods": {"on_each_member's_sign": {"agree": 2, "disagree": 0}, "on_each_pair's_order": {"agree": 0, "disagree": 0, "too_close_to_tell": 1}}, "HSE06 against r²SCAN": {"on_each_member's_sign": {"agree": 2, "disagree": 0}, "on_each_pair's_order": {"agree": 0, "disagree": 0, "too_close_to_tell": 1}, "mean_difference": 0.01, "mean_absolute_difference_as_percent_of_the_mean_size": 1.9, "mean_absolute_difference_in_changes_between_members_as_percent_of_their_mean_size": null}, "PBEsol against r²SCAN": {"on_each_member's_sign": {"agree": 2, "disagree": 0}, "on_each_pair's_order": {"agree": 0, "disagree": 0, "too_close_to_tell": 1}, "mean_difference": -0.055, "mean_absolute_difference_as_percent_of_the_mean_size": 10.6, "mean_absolute_difference_in_changes_between_members_as_percent_of_their_mean_size": null}}}, {"quantity": "N 1s binding energy from the clean face's vacuum level, in eV", "methods_and_checks": ["Plane-wave PAW DFT in VASP 6.6.1, as the difference of total energies with and without a core hole, corrected on a surface for the hole's periodic images. Each functional takes the same structure, which r²SCAN+rVV10 in our DFT code relaxed, mostly from a learned potential's proposal. Each element's binding energies are tied to one measured line, so the functionals' agreement on their size shows little, and it's their changes between members that test them. The runs have a frozen core, and on our test molecules r²SCAN's 2p shifts of Al, Si, P and S were on average 6 to 7% larger than all-electron PySCF's, by up to 0.6 eV, and some metals' were off by as large a share or more. A small shift whose initial- and final-state parts nearly cancel can be off by a larger one. A member with unlike atoms of an element gives the sort that its note names. Unless the quantity names an element, that atom can be of another element from one member to the next, as the one that binds comes first. Outside metals each face has its own zero, its vacuum level, so a change of binding energy between faces includes that of their potentials, and spectra wouldn't show it as it stands. Members can differ in their site and coverage, and their own records have the known errors."], "members": [{"member": "bare monoclinic ZrO₂(-111)", "note": "1s of N in Sn(NMe2)4, bonded to 2 C and Sn, and to Zr of the surface; its sort is unchecked against measurements", "r²SCAN": 402.96, "HSE06": 403.05, "PBEsol": 403.15}, {"member": "hydroxylated monoclinic ZrO₂(-111), with 4.5 bridging OH per nm²", "note": "1s of N in Sn(NMe2)4, bonded to 2 C and Sn, and to Zr of the surface; its sort is unchecked against measurements", "r²SCAN": 402.91, "HSE06": 403.02, "PBEsol": 403.05}], "agreement": {"all methods": {"on_each_member's_sign": {"agree": 2, "disagree": 0}, "on_each_pair's_order": {"agree": 0, "disagree": 0, "too_close_to_tell": 1}}, "HSE06 against r²SCAN": {"on_each_member's_sign": {"agree": 2, "disagree": 0}, "on_each_pair's_order": {"agree": 0, "disagree": 0, "too_close_to_tell": 1}, "mean_absolute_difference_as_percent_of_the_mean_size": 0.0, "mean_absolute_difference_in_changes_between_members_as_percent_of_their_mean_size": null}, "PBEsol against r²SCAN": {"on_each_member's_sign": {"agree": 2, "disagree": 0}, "on_each_pair's_order": {"agree": 0, "disagree": 0, "too_close_to_tell": 1}, "mean_difference": 0.165, "mean_absolute_difference_as_percent_of_the_mean_size": 0.0, "mean_absolute_difference_in_changes_between_members_as_percent_of_their_mean_size": null}}}, {"quantity": "shift from free Sn(NMe2)4's N bonded to 2 C and Sn, in eV", "methods_and_checks": ["Plane-wave PAW DFT in VASP 6.6.1, as the difference of total energies with and without a core hole, corrected on a surface for the hole's periodic images. Each functional takes the same structure, which r²SCAN+rVV10 in our DFT code relaxed, mostly from a learned potential's proposal. Each element's binding energies are tied to one measured line, so the functionals' agreement on their size shows little, and it's their changes between members that test them. The runs have a frozen core, and on our test molecules r²SCAN's 2p shifts of Al, Si, P and S were on average 6 to 7% larger than all-electron PySCF's, by up to 0.6 eV, and some metals' were off by as large a share or more. A small shift whose initial- and final-state parts nearly cancel can be off by a larger one. A member with unlike atoms of an element gives the sort that its note names. Unless the quantity names an element, that atom can be of another element from one member to the next, as the one that binds comes first. Outside metals each face has its own zero, its vacuum level, so a change of binding energy between faces includes that of their potentials, and spectra wouldn't show it as it stands. Members can differ in their site and coverage, and their own records have the known errors."], "members": [{"member": "bare monoclinic ZrO₂(-111)", "note": "1s of N in Sn(NMe2)4, bonded to 2 C and Sn, and to Zr of the surface; counted from free Sn(NMe2)4's N bonded to 2 C and Sn; its sort is unchecked against measurements", "r²SCAN": -0.41, "HSE06": -0.39, "PBEsol": -0.39}, {"member": "hydroxylated monoclinic ZrO₂(-111), with 4.5 bridging OH per nm²", "note": "1s of N in Sn(NMe2)4, bonded to 2 C and Sn, and to Zr of the surface; counted from free Sn(NMe2)4's N bonded to 2 C and Sn; its sort is unchecked against measurements", "r²SCAN": -0.47, "HSE06": -0.42, "PBEsol": -0.49}], "agreement": {"all methods": {"on_each_member's_sign": {"agree": 2, "disagree": 0}, "on_each_pair's_order": {"agree": 0, "disagree": 0, "too_close_to_tell": 1}}, "HSE06 against r²SCAN": {"on_each_member's_sign": {"agree": 2, "disagree": 0}, "on_each_pair's_order": {"agree": 0, "disagree": 0, "too_close_to_tell": 1}, "mean_difference": 0.035, "mean_absolute_difference_as_percent_of_the_mean_size": 8.0, "mean_absolute_difference_in_changes_between_members_as_percent_of_their_mean_size": null}, "PBEsol against r²SCAN": {"on_each_member's_sign": {"agree": 2, "disagree": 0}, "on_each_pair's_order": {"agree": 0, "disagree": 0, "too_close_to_tell": 1}, "mean_difference": 0.0, "mean_absolute_difference_as_percent_of_the_mean_size": 4.5, "mean_absolute_difference_in_changes_between_members_as_percent_of_their_mean_size": null}}}, {"quantity": "C 1s binding energy from the clean face's vacuum level, in eV", "methods_and_checks": ["Plane-wave PAW DFT in VASP 6.6.1, as the difference of total energies with and without a core hole, corrected on a surface for the hole's periodic images. Each functional takes the same structure, which r²SCAN+rVV10 in our DFT code relaxed, mostly from a learned potential's proposal. Each element's binding energies are tied to one measured line, so the functionals' agreement on their size shows little, and it's their changes between members that test them. The runs have a frozen core, and on our test molecules r²SCAN's 2p shifts of Al, Si, P and S were on average 6 to 7% larger than all-electron PySCF's, by up to 0.6 eV, and some metals' were off by as large a share or more. A small shift whose initial- and final-state parts nearly cancel can be off by a larger one. A member with unlike atoms of an element gives the sort that its note names. Unless the quantity names an element, that atom can be of another element from one member to the next, as the one that binds comes first. Outside metals each face has its own zero, its vacuum level, so a change of binding energy between faces includes that of their potentials, and spectra wouldn't show it as it stands. Members can differ in their site and coverage, and their own records have the known errors."], "members": [{"member": "bare monoclinic ZrO₂(-111)", "note": "1s of C in Sn(NMe2)4, bonded to 3 H and N; the mean of 7 at 290.09 and 1 at 290.69 in r²SCAN; its sort is unchecked against measurements", "r²SCAN": 290.17, "HSE06": 290.19, "PBEsol": 290.14}, {"member": "hydroxylated monoclinic ZrO₂(-111), with 4.5 bridging OH per nm²", "note": "1s of C in Sn(NMe2)4, bonded to 3 H and N; its sort is unchecked against measurements", "r²SCAN": 289.77, "HSE06": 289.8, "PBEsol": 289.73}], "agreement": {"all methods": {"on_each_member's_sign": {"agree": 2, "disagree": 0}, "on_each_pair's_order": {"agree": 1, "disagree": 0}}, "HSE06 against r²SCAN": {"on_each_member's_sign": {"agree": 2, "disagree": 0}, "on_each_pair's_order": {"agree": 1, "disagree": 0}, "mean_difference": 0.025, "mean_absolute_difference_as_percent_of_the_mean_size": 0.0, "mean_absolute_difference_in_changes_between_members_as_percent_of_their_mean_size": 2.5}, "PBEsol against r²SCAN": {"on_each_member's_sign": {"agree": 2, "disagree": 0}, "on_each_pair's_order": {"agree": 1, "disagree": 0}, "mean_difference": -0.035, "mean_absolute_difference_as_percent_of_the_mean_size": 0.0, "mean_absolute_difference_in_changes_between_members_as_percent_of_their_mean_size": 2.5}}}, {"quantity": "shift from free Sn(NMe2)4's C bonded to 3 H and N, in eV", "methods_and_checks": ["Plane-wave PAW DFT in VASP 6.6.1, as the difference of total energies with and without a core hole, corrected on a surface for the hole's periodic images. Each functional takes the same structure, which r²SCAN+rVV10 in our DFT code relaxed, mostly from a learned potential's proposal. Each element's binding energies are tied to one measured line, so the functionals' agreement on their size shows little, and it's their changes between members that test them. The runs have a frozen core, and on our test molecules r²SCAN's 2p shifts of Al, Si, P and S were on average 6 to 7% larger than all-electron PySCF's, by up to 0.6 eV, and some metals' were off by as large a share or more. A small shift whose initial- and final-state parts nearly cancel can be off by a larger one. A member with unlike atoms of an element gives the sort that its note names. Unless the quantity names an element, that atom can be of another element from one member to the next, as the one that binds comes first. Outside metals each face has its own zero, its vacuum level, so a change of binding energy between faces includes that of their potentials, and spectra wouldn't show it as it stands. Members can differ in their site and coverage, and their own records have the known errors."], "members": [{"member": "bare monoclinic ZrO₂(-111)", "note": "1s of C in Sn(NMe2)4, bonded to 3 H and N; the mean of 7 at -0.87 and 1 at -0.28 in r²SCAN; counted from free Sn(NMe2)4's C bonded to 3 H and N; its sort is unchecked against measurements", "r²SCAN": -0.8, "HSE06": -0.79, "PBEsol": -0.81}, {"member": "hydroxylated monoclinic ZrO₂(-111), with 4.5 bridging OH per nm²", "note": "1s of C in Sn(NMe2)4, bonded to 3 H and N; counted from free Sn(NMe2)4's C bonded to 3 H and N; its sort is unchecked against measurements", "r²SCAN": -1.2, "HSE06": -1.18, "PBEsol": -1.21}], "agreement": {"all methods": {"on_each_member's_sign": {"agree": 2, "disagree": 0}, "on_each_pair's_order": {"agree": 1, "disagree": 0}}, "HSE06 against r²SCAN": {"on_each_member's_sign": {"agree": 2, "disagree": 0}, "on_each_pair's_order": {"agree": 1, "disagree": 0}, "mean_difference": 0.015, "mean_absolute_difference_as_percent_of_the_mean_size": 1.5, "mean_absolute_difference_in_changes_between_members_as_percent_of_their_mean_size": 2.5}, "PBEsol against r²SCAN": {"on_each_member's_sign": {"agree": 2, "disagree": 0}, "on_each_pair's_order": {"agree": 1, "disagree": 0}, "mean_difference": -0.01, "mean_absolute_difference_as_percent_of_the_mean_size": 1.0, "mean_absolute_difference_in_changes_between_members_as_percent_of_their_mean_size": 0.0}}}, {"quantity": "shift from the substrate's own line, of a surface atom that the species has changed, in eV", "methods_and_checks": ["Plane-wave PAW DFT in VASP 6.6.1, as the difference of total energies with and without a core hole, corrected on a surface for the hole's periodic images. Each functional takes the same structure, which r²SCAN+rVV10 in our DFT code relaxed, mostly from a learned potential's proposal. Each element's binding energies are tied to one measured line, so the functionals' agreement on their size shows little, and it's their changes between members that test them. The runs have a frozen core, and on our test molecules r²SCAN's 2p shifts of Al, Si, P and S were on average 6 to 7% larger than all-electron PySCF's, by up to 0.6 eV, and some metals' were off by as large a share or more. A small shift whose initial- and final-state parts nearly cancel can be off by a larger one. A member with unlike atoms of an element gives the sort that its note names. Unless the quantity names an element, that atom can be of another element from one member to the next, as the one that binds comes first. Outside metals each face has its own zero, its vacuum level, so a change of binding energy between faces includes that of their potentials, and spectra wouldn't show it as it stands. Members can differ in their site and coverage, and their own records have the known errors."], "members": [{"member": "bare monoclinic ZrO₂(-111)", "note": "3d5/2 of surface Zr bonded to 6 O, and to N of the species; its own record has a doubt; its sort is unchecked against measurements. Its energy was slow to settle, probably as electrons drifted into a level that the hole pulls down, so every functional's value may include some or all of that transfer.", "HSE06": -0.23, "PBEsol": -0.29}, {"member": "hydroxylated monoclinic ZrO₂(-111), with 4.5 bridging OH per nm²", "note": "3d5/2 of surface Zr bonded to 6 O, and to N of the species; its own record has a doubt; its sort is unchecked against measurements. Its energy was slow to settle, probably as electrons drifted into a level that the hole pulls down, so every functional's value may include some or all of that transfer.", "HSE06": -0.05, "PBEsol": -0.09}]}]}